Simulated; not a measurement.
{"formula": "RbPuSnS3", "space_group": "P2_1/m", "property": "magnetic ground state among collinear orders", "method": {"name": "r²SCAN+rVV10", "program": "dft", "known_error": "On compounds of Ce, Yb and the actinides in our tests, it told rightly whether a magnet has a net moment or is an antiferromagnet in 29 of 41, and gave moments to 30 of 43 that have no magnetic order."}, "notes": ["The moments are spins alone, and a site's is that within a sphere whose radius is about 0.4 of its atom's shortest bond.", "A label such as S1 counts that element's sites, in the structure's order.", "The values with spin–orbit coupling rest on a further run, with no atom moved and the spins started along c. All the others leave it out. A small change in an actinide's spin doesn't show that the coupling matters little.", "A partly filled 5f shell has several states in r²SCAN, and a calculation can end in one that is up to 0.1 eV per atom above the lowest, with another gap and another ranking of the magnetic orders.", "The moments on plutonium are the spins alone, without the orbital moment, which opposes the spin and is usually as large or larger. The real moments on plutonium, and their order, may be quite different, or they may vanish. With five 5f electrons plutonium's real moment is about 1 μB at most, and with six it is zero, so a larger spin here doesn't mean a larger real moment.", "r²SCAN puts the filled 5f levels of plutonium too high and the empty ones too low, so the real gap may be much wider than r²SCAN's.", "With spin–orbit coupling a gap in r²SCAN+rVV10 is usually too narrow, so it needn't be nearer the real one than the gap without."], "caution": "Some of these results are doubtful; see the notes after them.", "structure": {"cell": {"a": 8.36, "b": 4.083, "c": 11.329, "beta": 107.1}, "sites": [["Rb", "2e", 0.2175, 0.25, 0.2529], ["Pu", "2e", 0.6393, 0.25, 0.15], ["Sn", "2e", 0.1559, 0.25, 0.5623], ["S", "2e", 0.1158, 0.25, 0.7745], ["S", "2e", 0.5976, 0.25, 0.8997], ["S", "2e", 0.6381, 0.25, 0.3997]], "relaxed_in": "r²SCAN+rVV10", "starting_structure": "a calculated one from the Alexandria database"}, "values": {"magnetic_order": "ferromagnetic", "kind_of_order_is_decided_in_this_method": false, "net_moment_μB_per_formula_unit": 5.0, "magnetisation_T": 0.32, "site_moments_μB": {"Pu": 4.72, "S1": -0.04, "S2": -0.07}, "with_spin_orbit": {"sizes_of_spin_moments_μB": {"Pu": 4.52}, "net_spin_moment_μB_per_formula_unit": 4.84}, "without_it_on_the_same_k_points": {"sizes_of_spin_moments_μB": {"Pu": 4.71}, "net_spin_moment_μB_per_formula_unit": 5.0}, "list_of_orders": [{"order": "spins opposed in 1/4 of the Pu–Pu pairs at 4.04 Å, 1/4 at 8.02 Å and 3/4 at 8.65 Å", "energy_meV_per_magnetic_atom": -2.6}, {"order": "parallel spins", "energy_meV_per_magnetic_atom": 0}, {"order": "spins opposed in none of the Pu–Pu pairs at 4.04 Å, all at 8.02 Å and none at 8.65 Å", "energy_meV_per_magnetic_atom": 0.1}, {"order": "spins opposed in none of the Pu–Pu pairs at 4.04 Å, none at 8.02 Å and all at 8.65 Å", "energy_meV_per_magnetic_atom": 0.1}, {"order": "spins opposed in all of the Pu–Pu pairs at 4.04 Å, none at 8.02 Å and all at 8.65 Å", "energy_meV_per_magnetic_atom": 10.8}]}, "ground_state": {"method": "r²SCAN+rVV10", "program": "dft", "energy_above_hull_meV_per_atom": 42}, "notes_on_the_results": {"notes": ["By their coarse meshes of k-points, the list's energies can be several meV off.", "The magnetic order is undecided, since an order that lay near or below parallel spins in rougher runs has no final run on this structure. The values are for the lowest that has one.", "This is the lowest state found from ten collinear starts. The list's distances and energies, per Pu, are from rougher runs with fewer k-points, on the structure to which parallel spins first relaxed. With the two compared states relaxed and with the full k-points, the best other state of short period (spins opposed in none of the pairs at 4.04 Å, all at 8.02 Å and none at 8.65 Å) lies 18.7 meV per Pu higher. An order that turns over less often, as with two layers up and two down, or unevenly, as with one spin in four, lies closer to parallel spins, at +8.5 meV per Pu with the full k-points, but isn't counted as the best other state. The list leaves out further states, from +0.3 up.", "Parallel spins gain 18.6 meV per Pu by a distortion that changes the crystal's symmetry, to which an opposed order led. Much of that gain may come from another filling of the f orbitals, and not from the atoms' moves.", "A distortion to a lower symmetry shifts atoms by up to 0.01 Å, which is averaged out in the structure that is given.", "Another order, which lay 0.1 meV per Pu above parallel spins in the rougher runs, has no final run on this state's structure. So their lead may be smaller."]}}